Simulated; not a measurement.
{"material": "amorphous C₇₄H₂₆ at 1.792 g/cm³", "family": "covalent amorphous films", "design": {"base": "C", "second": "H", "second_percent": 26, "third": null, "third_percent": 0, "fourth": null, "fourth_percent": 0, "packing": 62}, "nominal_atomic_percent": {"C": 74.0, "H": 26.0}, "method": "One cell of this glass, which learned potentials quenched from the melt and DFT then relaxed. One cell's values scatter about the glass's. Springs hindered gas molecules from forming while it was hot, and where there is Si they also hinder any O from bonding to C or H. The density is an input. So fast a quench leaves far more dangling bonds than a real film has, and the composition may really crystallise or unmix. VASP then calculated the cells in r²SCAN+rVV10 at one k-point, without spin. A cell counts as relaxed if no force is over 0.15 eV/Å. A learned potential proposes how the ions follow a strain or a field, and directions in which it slides are pinned. That can leave one cell's modulus a fifth too high. The moduli are Voigt's averages, an upper bound. Neighbours are counted within 0.4 Å of the sum of their covalent radii but not across four-membered rings, and their means are over the atoms other than hydrogen. The mean bond length averages each kind of bond's median, and leaves out bonds to hydrogen. The formation energy is from the elements' crystals and molecules, whose runs had their own cutoff and k-meshes, with no correction. The electrons' responses are plain r²SCAN's. The spectrum is of independent electrons on a finer mesh, with the empty bands raised by HSE06's shift. The index is at 633 nm, from ε∞ in a finite field, with that spectrum's dispersion. A defect's absorption can pull a cell's index below √ε∞.", "check_against_measurements": {"summary": "Against measurements on deposited films, at their measured densities, this method's mean error, and its root-mean-square error in a change, were: Young's modulus 15% high and 31% (9 cases, and 4 with no value); index 31% high and 76% (10 cases, and 7 with no value); dielectric constant κ 4% low and 23% (13 cases, and 1 with no value). Over amorphous materials of all sorts, they were 1% high and 2% for 50 bond lengths, and 1% high and 13% for 53 coordination numbers. The index did no better than predicting no change. No formation energy or thermal conductivity was compared.", "properties": {"Young's modulus": {"bar": "missed, with an error in a change of 31%, against a bar of 22% and 143% for predicting no change", "least_change_taken_as_resolved": "37%"}, "dielectric constant κ": {"bar": "missed, with an error in a change of 23%, against a bar of 15% and 40% for predicting no change", "least_change_taken_as_resolved": "27%"}, "mean bond length": {"bar": "missed, with an error in a change of 2.7% among films, against a bar of 2% and 22% for predicting no change", "least_change_taken_as_resolved": "4%"}, "mean coordination number": {"bar": "missed, with an error in a change of 13% (15% among films), against a bar of 10% and 69% for predicting no change", "least_change_taken_as_resolved": "17%"}}, "failed": {"refractive index": "an error in a change of 76%, against a bar of 3.5% and 18% for predicting no change"}}, "atoms_in_the_cell": {"C": 91, "H": 32}, "density_g_per_cm3": 1.792, "youngs_modulus_gpa": 99.031, "mean_coordination": 3.099, "mean_bond_length_angstrom": 1.428, "formation_energy_ev_per_atom": 0.325, "pressure_gpa": 1.447, "bulk_modulus_gpa": 70.623, "shear_modulus_gpa": 39.103, "hse06_gap_between_levels_at_gamma_ev": 0.194, "failures": ["It gave no response to a field. The electrons didn't reach self-consistency."], "structure_from_the_learned_potential": {"cubic_cell_side_angstrom": 10.14, "positions_angstrom": {"C": [[6.394, 9.664, 2.929], [8.864, 4.483, 0.76], [7.685, 5.432, 0.615], [7.314, 6.679, 7.054], [4.033, 3.868, 0.649], [10.083, 2.509, 7.215], [0.665, 3.669, 2.106], [0.969, 1.801, 3.689], [9.872, 4.737, 1.641], [7.033, 1.53, 1.463], [6.087, 7.053, 7.918], [8.358, 7.837, 3.4], [1.868, 6.041, 8.583], [6.473, 9.352, 4.42], [2.298, 2.957, 6.37], [2.888, 2.85, 2.855], [7.28, 0.517, 2.418], [4.271, 8.665, 8.569], [2.19, 8.505, 9.959], [4.786, 2.854, 1.372], [0.908, 7.963, 9.77], [1.743, 9.697, 4.297], [7.279, 2.383, 8.709], [4.461, 4.335, 9.513], [1.424, 0.763, 6.588], [7.872, 3.169, 6.297], [5.377, 8.675, 5.074], [2.085, 3.678, 2.013], [2.375, 7.365, 5.037], [5.407, 4.449, 6.436], [9.882, 4.161, 5.316], [5.773, 6.219, 9.025], [9.797, 8.746, 0.081], [5.824, 3.66, 7.483], [0.687, 0.428, 4.007], [9.607, 1.793, 8.362], [2.996, 2.462, 5.178], [9.123, 1.848, 2.394], [3.195, 6.518, 8.938], [8.605, 6.159, 7.694], [1.519, 8.412, 4.837], [4.892, 7.629, 4.258], [4.33, 1.96, 5.057], [8.683, 3.087, 0.323], [2.315, 9.696, 0.586], [9.217, 8.426, 7.846], [2.939, 0.681, 0.167], [4.933, 1.991, 3.802], [9.997, 8.918, 6.636], [5.32, 3.518, 8.835], [5.895, 7.349, 3.279], [0.081, 8.197, 5.299], [9.326, 8.661, 4.141], [5.159, 8.063, 7.556], [5.121, 8.962, 6.445], [4.607, 1.366, 6.358], [9.306, 3.225, 6.33], [7.267, 3.713, 5.144], [6.133, 2.609, 9.553], [6.119, 6.468, 2.228], [3.281, 7.946, 9.209], [9.934, 6.114, 2.307], [4.392, 5.766, 9.135], [5.922, 2.246, 0.762], [9.911, 0.433, 8.324], [2.791, 4.356, 1.041], [6.919, 5.418, 9.619], [7.011, 2.892, 7.382], [8.259, 2.252, 1.362], [1.666, 4.765, 7.967], [4.266, 2.573, 2.698], [1.27, 2.102, 6.754], [6.981, 8.319, 3.446], [6.068, 4.361, 5.219], [0.725, 6.884, 8.86], [2.439, 4.23, 6.96], [0.191, 2.466, 2.717], [9.554, 6.991, 8.157], [4.199, 10.071, 8.294], [8.631, 0.656, 2.937], [0.384, 10.088, 7.045], [3.621, 6.92, 4.396], [3.59, 0.874, 9.07], [3.465, 5.701, 3.834], [4.741, 0.125, 6.93], [8.565, 6.742, 2.559], [8.567, 2.401, 9.197], [2.237, 2.377, 4.001], [7.44, 6.252, 1.803], [9.511, 9.386, 8.932], [9.499, 9.986, 3.748]], "H": [[2.784, 1.564, 0.766], [0.778, 4.237, 8.286], [1.887, 6.533, 5.536], [2.754, 10.056, 4.148], [9.639, 3.875, 4.303], [2.52, 5.188, 3.906], [8.747, 5.092, 7.74], [1.728, 9.767, 1.496], [7.158, 9.952, 5.002], [9.988, 9.447, 0.886], [5.327, 5.907, 1.751], [3.605, 1.901, 8.744], [0.415, 6.786, 1.704], [7.328, 4.724, 8.905], [0.812, 4.25, 5.385], [8.138, 8.514, 7.686], [4.222, 2.059, 7.088], [3.149, 4.889, 6.508], [5.71, 4.901, 4.363], [0.324, 6.035, 3.256], [9.012, 8.047, 0.379], [4.664, 5.207, 6.572], [9.437, 5.147, 5.481], [5.413, 9.57, 2.473], [10.053, 7.136, 5.468], [6.966, 5.885, 6.404], [2.37, 0.341, 6.304], [7.795, 3.724, 4.204], [2.301, 5.097, 0.436], [7.514, 7.496, 6.362], [4.241, 5.201, 3.283], [5.962, 1.707, 3.711]]}}, "structure_relaxed_by_dft": {"cubic_cell_side_angstrom": 10.14, "positions_angstrom": {"C": [[6.404, 9.618, 2.911], [8.914, 4.447, 0.769], [7.715, 5.387, 0.653], [7.294, 6.677, 7.072], [4.056, 3.85, 0.661], [10.061, 2.57, 7.2], [0.688, 3.655, 2.136], [0.992, 1.768, 3.675], [9.917, 4.719, 1.655], [7.03, 1.479, 1.422], [6.056, 7.021, 7.946], [8.382, 7.818, 3.417], [1.848, 6.069, 8.597], [6.487, 9.314, 4.429], [2.322, 3.007, 6.389], [2.922, 2.832, 2.887], [7.279, 0.477, 2.404], [4.254, 8.672, 8.581], [2.154, 8.545, 9.963], [4.793, 2.812, 1.371], [0.859, 7.971, 9.815], [1.771, 9.638, 4.195], [7.237, 2.325, 8.659], [4.467, 4.336, 9.525], [1.4, 0.838, 6.545], [7.848, 3.157, 6.238], [5.393, 8.645, 5.11], [2.115, 3.659, 2.044], [2.397, 7.333, 5.068], [5.427, 4.495, 6.417], [9.866, 4.197, 5.288], [5.782, 6.24, 9.096], [9.735, 8.766, 0.087], [5.819, 3.671, 7.454], [0.717, 0.386, 3.971], [9.593, 1.842, 8.328], [3.015, 2.477, 5.209], [9.093, 1.884, 2.436], [3.193, 6.527, 9.004], [8.585, 6.175, 7.728], [1.551, 8.377, 4.819], [4.932, 7.549, 4.32], [4.355, 1.966, 5.072], [8.668, 3.046, 0.324], [2.232, 9.772, 0.521], [9.233, 8.447, 7.823], [2.883, 0.758, 0.103], [4.949, 1.93, 3.814], [10.041, 8.926, 6.626], [5.324, 3.531, 8.818], [5.925, 7.28, 3.333], [0.12, 8.19, 5.298], [9.328, 8.661, 4.152], [5.12, 8.04, 7.574], [5.133, 8.957, 6.467], [4.634, 1.374, 6.367], [9.27, 3.239, 6.278], [7.233, 3.705, 5.084], [6.098, 2.561, 9.515], [6.151, 6.383, 2.292], [3.267, 7.96, 9.26], [9.972, 6.089, 2.334], [4.377, 5.781, 9.2], [5.915, 2.191, 0.727], [9.903, 0.461, 8.294], [2.824, 4.362, 1.095], [6.936, 5.428, 9.66], [6.986, 2.852, 7.326], [8.224, 2.25, 1.38], [1.618, 4.88, 7.88], [4.298, 2.544, 2.706], [1.246, 2.168, 6.739], [6.994, 8.282, 3.472], [6.039, 4.359, 5.172], [0.701, 6.915, 8.892], [2.523, 4.216, 7.052], [0.207, 2.457, 2.712], [9.541, 7.019, 8.155], [4.216, 10.077, 8.295], [8.619, 0.667, 2.957], [0.389, 10.128, 7.021], [3.651, 6.864, 4.441], [3.616, 0.911, 9.064], [3.451, 5.655, 3.869], [4.785, 0.13, 6.951], [8.601, 6.711, 2.595], [8.51, 2.416, 9.152], [2.255, 2.326, 4.018], [7.474, 6.192, 1.851], [9.499, 9.423, 8.919], [9.489, 9.987, 3.763]], "H": [[2.644, 1.665, 0.645], [0.598, 4.521, 7.914], [1.918, 6.52, 5.614], [2.79, 9.968, 4.0], [9.579, 3.995, 4.262], [2.491, 5.17, 3.974], [8.714, 5.104, 7.808], [1.551, 9.895, 1.358], [7.178, 9.934, 4.989], [9.886, 9.449, 0.921], [5.371, 5.776, 1.847], [3.694, 1.937, 8.734], [0.428, 6.782, 1.717], [7.33, 4.753, 8.915], [0.808, 4.236, 5.327], [8.157, 8.58, 7.655], [4.238, 2.055, 7.103], [3.411, 4.759, 6.817], [5.665, 4.889, 4.315], [0.383, 6.013, 3.277], [8.93, 8.071, 0.342], [4.766, 5.333, 6.551], [9.48, 5.198, 5.521], [5.417, 9.516, 2.464], [10.068, 7.129, 5.477], [6.969, 5.887, 6.4], [2.323, 0.434, 6.162], [7.758, 3.711, 4.137], [2.327, 5.123, 0.513], [7.481, 7.516, 6.395], [4.184, 5.134, 3.276], [5.955, 1.57, 3.729]]}}, "run_times": ["melt and quenches on learned NEPs in LAMMPS, and an anneal on PET-MAD-S 1.6, 6 runs (123 atoms): 4,365 to 5,507 s each on 4 vCPUs (AMD EPYC, Intel Xeon).", "r²SCAN+rVV10 relaxation in VASP, 6 runs (123 atoms): 331 to 696 s each on 16 vCPUs (AMD EPYC, Intel Xeon).", "r²SCAN response to a field in VASP, with no result, 3 runs: 62 to 4,517 s each on 16 vCPUs (AMD EPYC, Intel Xeon).", "r²SCAN+rVV10 elastic constants in VASP, 6 runs (123 atoms): 693 to 1,086 s each on 16 vCPUs (AMD EPYC, Intel Xeon).", "HSE06 levels in VASP, 4 runs (123 atoms): 85 to 561 s each on 16 vCPUs (AMD EPYC, Intel Xeon).", "r²SCAN optical spectrum in VASP, 4 runs (123 atoms): 287 to 436 s each on 16 vCPUs (AMD EPYC, Intel Xeon).", "r²SCAN response to a field in VASP (123 atoms): 2,960 s on 16 vCPUs (AMD EPYC).", "a step, with no result: 6,063 s on 16 vCPUs (AMD EPYC)."]}